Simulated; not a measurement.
{"formula": "La2Ni4InP3", "space_group": "P-4m2", "property": "relaxed structure and formation energy", "method": {"name": "r²SCAN", "program": "dft", "known_error": "On compounds other than oxides and halides in our tests, it missed measured formation enthalpies by 0.06 eV per atom and volumes by 1.6% on average. Its competing phases and elements may have used any of our builds. Put on one zero, their energies agreed within 0.13 meV per atom in nine of ten, but about one magnetic run in fifty ended in another state."}, "notes": ["A learned potential took the relaxation's first steps, and DFT finished it. No distortion of lower symmetry was looked for, except any that an order of spins or orbitals brings, so the crystal may be unstable against one.", "The hull is built from a list of measured and predicted phases of these elements, in the same method. Most of those were relaxed by a learned potential and then loosely by DFT, which in a few left the potential's cell as it was.", "In our tests the cohesive energies of 22 transition metals missed by 0.4 eV per atom on average, and a compound carries its elements' errors in proportion.", "The states at the Fermi level are averaged over about 0.1 eV.", "A label such as Ni1 counts that element's sites, in the structure's order.", "Our list of phases has no other structure of this formula, so none was compared."], "values": {"formation_energy_eV_per_atom": -0.874, "energy_above_hull_meV_per_atom": 116, "cohesive_energy_eV_per_atom": 4.78, "band_gap_eV": 0.0, "states_at_fermi_level_per_eV_per_atom": 0.47, "unenhanced_sommerfeld_coefficient_mJ_per_K2_per_mol_of_atoms": 1.11, "density_g_per_cm3": 7.28, "volume_Å3_per_atom": 16.44, "magnetic_order": "none", "dimensions_of_bonding": 3, "is_polar": false, "nearest_neighbours_Å": {"Ni–P": 2.28, "Ni–In": 2.51, "La–Ni": 3.07}, "neighbours": {"La": "8 Ni (4 at 3.07 and 4 at 3.12 Å), 6 P (4 at 3.09 and 2 at 3.34 Å) and 2 In at 3.34 Å [1 more P at 3.49 Å]", "Ni1 and Ni2": "4 P at 2.37 Å, 4 Ni at 2.89 Å and 4 La at 3.07 Å [NiP₄ tetrahedron, angles 105 to 119°]", "Ni3": "3 P (1 at 2.28 and 2 at 2.51 Å), 2 In at 2.51 Å and 4 La at 3.12 Å", "In": "4 Ni at 2.51 Å, 4 P at 2.89 Å and 4 La at 3.34 Å", "P1": "4 Ni at 2.51 Å, 4 In at 2.89 Å and 4 La at 3.34 Å [distorted PNi₄In₄La₄ cuboctahedron]", "P2": "5 Ni (1 at 2.28 and 4 at 2.37 Å) and 4 La at 3.09 Å"}, "lowest_mixture_of_other_formulas": [{"formula": "LaNi5P3", "space_group": "Cmcm", "share_of_atoms": 0.45, "formation_energy_eV_per_atom": -0.864, "structure_is_from": "the Materials Project"}, {"formula": "NiIn", "space_group": "P6/mmm", "share_of_atoms": 0.2, "formation_energy_eV_per_atom": -0.222, "structure_is_from": "the Materials Project"}, {"formula": "LaP", "space_group": "Fm-3m", "share_of_atoms": 0.2, "formation_energy_eV_per_atom": -1.823, "structure_is_from": "the Materials Project"}, {"formula": "LaNiP", "space_group": "P6_3/mmc", "share_of_atoms": 0.15, "formation_energy_eV_per_atom": -1.277}], "energy_above_that_mixture_meV_per_atom": 116}, "structure": {"cell": {"a": 4.082, "c": 9.867}, "sites": [["La", "2g", 0, 0.5, 0.232], ["Ni", "1a", 0, 0, 0], ["Ni", "1b", 0.5, 0.5, 0], ["Ni", "2g", 0, 0.5, 0.6473], ["In", "1c", 0.5, 0.5, 0.5], ["P", "1d", 0, 0, 0.5], ["P", "2g", 0, 0.5, 0.8787]], "relaxed_in": "r²SCAN", "before_relaxation": {"source": "a calculated one from the Alexandria database", "space_group": "P-4m2", "cell": {"a": 4.084, "c": 9.989}, "sites": [["La", "2g", 0, 0.5, 0.2313], ["Ni", "1a", 0, 0, 0], ["Ni", "1b", 0.5, 0.5, 0], ["Ni", "2g", 0, 0.5, 0.6496], ["In", "1c", 0.5, 0.5, 0.5], ["P", "1d", 0, 0, 0.5], ["P", "2g", 0, 0.5, 0.8781]]}}, "notes_on_the_results": {"notes": ["Through its 6 P, La shares faces with 2 La, edges with 2 La, 9 Ni and 2 In, and corners with 8 La (La–P–La 129 to 139°), 10 Ni and 4 In. Through their 4 P, Ni1 and Ni2 each share edges with 4 La and 4 Ni, and corners with 8 La and 8 Ni (Ni–P–Ni 119 to 120°). Through its 3 P, Ni3 shares edges with 5 La and 2 In, and corners with 2 La, 10 Ni (Ni–P–Ni 109 to 120°) and 4 In. Through its 4 P, In shares edges with 4 La, 4 Ni and 4 In, and corners with 8 La, 8 Ni and 4 In (In–P–In 180°).", "The formation energy is relative to double hcp La, ferromagnetic fcc Ni, tetragonal In and black P (measured enthalpies usually start from red P or else from white P, which lies higher).", "No lower state came from starting with parallel or opposed spins."]}, "run_times": {"relaxation_and_ground_state": ["The learned potential PET-OMat, first guess at the structure, which DFT may not use (10 atoms): 8 s on 4 vCPUs (Intel Xeon).", "r²SCAN single point, 10 runs: from 16 s (10 atoms, 196 k-points, light settings) to 89 s (20 atoms, 98 k-points, spin-polarised, light settings) on 4 vCPUs (Intel Xeon), summing to 6.1 min.", "r²SCAN single point, 2 runs (20 atoms, spin-polarised, light settings): 38 s (108 k-points) and 42 s (128 k-points) on 16 vCPUs (Intel Xeon).", "r²SCAN relaxation, 2 runs (10 atoms): 16 s (256 k-points, 5 steps) and 33 s (576 k-points, 4 steps) on 16 vCPUs (Intel Xeon).", "r²SCAN single point with band energies (10 atoms, 256 k-points, bands at 148 k-points): 26 s on 16 vCPUs (Intel Xeon).", "Together these used 66 vCPU-minutes."]}}